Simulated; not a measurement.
{"material": "amorphous Si₈₈Na₁₂ oxide", "family": "silicate glasses and oxynitrides", "design": {"base": "Si", "second": "Na", "second_percent": 12, "third": null, "third_percent": 0, "fourth": null, "fourth_percent": 0, "nitrogen": 0}, "nominal_atomic_percent": {"Na": 4.26, "O": 64.54, "Si": 31.21}, "method": "One cell of this glass, which learned potentials quenched from the melt and DFT then relaxed. One cell's values scatter about the glass's. Springs kept the hot anions from pairing. So fast a quench leaves more disorder than a real glass has, and the composition may really crystallise or unmix. VASP then calculated the cells in r²SCAN+rVV10 at one k-point, without spin. A cell counts as relaxed if no force is over 0.15 eV/Å. A learned potential proposes how the ions follow a strain or a field, and directions in which it slides are pinned. That can leave one cell's modulus a fifth too high. The moduli are Voigt's averages, an upper bound. Neighbours are counted within 1.32 times the cation's usual distance to its three nearest anions, and their means are over the cations. The mean bond length averages each kind of bond's median. The formation energy is from the elements' crystals and molecules, whose runs had their own cutoff and k-meshes, with no correction. The electrons' responses are plain r²SCAN's. The spectrum is of independent electrons on a finer mesh, with the empty bands raised by HSE06's shift. Tauc's line is fitted where α is 30,000 to 200,000 per cm, and no gap is given where it ends well below the cells' lowest transitions. The index is at 633 nm, from ε∞ in a finite field, with that spectrum's dispersion.", "check_against_measurements": {"summary": "Against measurements on dense films and bulk glasses of oxides and oxynitrides, this method's mean error, and its root-mean-square error in a change, were: density 1% low and 5% (45 cases); Young's modulus 18% low and 21% (29 cases); index 1% high and 3% (34 cases); dielectric constant κ 3% low and 37% (76 cases); Tauc gap 13% low and 23% (31 cases, and 1 with no value). Over amorphous materials of all sorts, they were 1% high and 2% for 50 bond lengths, and 1% high and 13% for 53 coordination numbers. No formation energy or thermal conductivity was compared.", "properties": {"density": {"bar": "met", "least_change_taken_as_resolved": "12%"}, "Young's modulus": {"bar": "missed, with an error in a change of 21% (23% among films), against a bar of 11% and 64% for predicting no change", "least_change_taken_as_resolved": "26%"}, "refractive index": {"bar": "missed, with an error in a change of 4.1% among films, against a bar of 3.5% and 19% for predicting no change", "least_change_taken_as_resolved": "7%"}, "dielectric constant κ": {"bar": "missed, with an error in a change of 37% (45% among films), against a bar of 15% and 90% for predicting no change", "least_change_taken_as_resolved": "45%"}, "Tauc gap": {"bar": "missed, with an error in a change of 23%, against a bar of 9% and 39% for predicting no change", "least_change_taken_as_resolved": "26%"}, "mean bond length": {"bar": "missed, with an error in a change of 2.7% among films, against a bar of 2% and 22% for predicting no change", "least_change_taken_as_resolved": "4%"}, "mean coordination number": {"bar": "missed, with an error in a change of 13% (15% among films), against a bar of 10% and 69% for predicting no change", "least_change_taken_as_resolved": "17%"}}}, "atoms_in_the_cell": {"Na": 4, "O": 64, "Si": 31}, "density_g_per_cm3": 2.235, "youngs_modulus_gpa": 58.403, "mean_coordination": 4.171, "mean_bond_length_angstrom": 1.77, "formation_energy_ev_per_atom": -2.929, "bulk_modulus_gpa": 38.239, "shear_modulus_gpa": 23.446, "failures": [], "structure_from_the_learned_potential": {"cubic_cell_side_angstrom": 11.41, "positions_angstrom": {"Na": [[11.336, 4.344, 7.655], [9.52, 0.543, 1.765], [9.597, 8.311, 2.262], [4.763, 6.693, 9.455]], "O": [[7.546, 6.753, 3.445], [6.674, 10.288, 3.891], [6.6, 0.698, 1.947], [6.046, 4.93, 4.837], [5.29, 2.046, 8.949], [0.795, 1.851, 6.237], [0.014, 2.491, 1.422], [8.346, 10.083, 1.877], [0.162, 8.296, 5.325], [5.962, 7.355, 1.428], [0.225, 10.892, 5.138], [3.961, 0.787, 2.333], [2.425, 3.783, 11.37], [3.422, 8.355, 1.753], [5.946, 10.62, 6.432], [5.828, 10.857, 9.072], [8.672, 4.939, 4.978], [4.12, 10.577, 4.461], [2.055, 6.308, 0.225], [5.13, 2.838, 1.433], [9.76, 1.67, 11.041], [9.156, 0.317, 8.828], [11.195, 1.631, 3.788], [10.964, 10.024, 9.888], [1.796, 2.865, 8.384], [11.241, 4.817, 5.629], [1.529, 9.59, 7.079], [3.938, 9.583, 7.777], [0.24, 0.667, 8.448], [10.486, 6.561, 3.754], [9.758, 4.181, 0.35], [8.451, 5.493, 9.948], [0.351, 3.205, 10.237], [6.674, 4.889, 1.91], [8.538, 6.53, 0.993], [2.292, 0.98, 4.334], [6.818, 3.721, 11.056], [5.584, 9.841, 1.507], [10.265, 4.041, 3.2], [3.46, 4.616, 4.891], [4.754, 3.618, 6.859], [2.149, 10.285, 9.578], [4.783, 6.264, 6.689], [1.103, 7.892, 9.744], [2.107, 10.407, 2.718], [2.689, 0.507, 7.599], [5.32, 8.411, 5.26], [7.287, 6.861, 6.063], [4.865, 0.77, 11.245], [6.237, 4.532, 8.728], [3.629, 4.165, 9.238], [1.719, 6.331, 4.18], [10.802, 6.418, 10.985], [1.207, 9.404, 0.492], [3.139, 5.135, 2.298], [7.279, 1.037, 10.446], [0.79, 8.216, 2.704], [6.104, 8.371, 7.828], [4.614, 8.388, 10.774], [1.444, 3.672, 3.43], [10.415, 9.974, 7.259], [4.624, 5.158, 0.232], [8.448, 2.962, 9.124], [1.303, 5.31, 9.358]], "Si": [[3.049, 5.087, 0.697], [0.055, 3.013, 2.962], [4.901, 3.552, 8.472], [5.767, 0.822, 9.913], [4.75, 4.852, 5.812], [2.405, 4.939, 3.728], [5.17, 1.221, 1.378], [10.534, 10.915, 8.593], [5.778, 4.147, 0.805], [2.579, 10.352, 8.025], [0.784, 0.977, 4.878], [8.679, 1.493, 9.832], [5.859, 7.487, 6.474], [5.534, 10.003, 4.97], [0.945, 6.457, 10.447], [1.402, 1.492, 7.69], [7.388, 5.848, 4.799], [7.507, 4.189, 9.676], [0.204, 9.658, 6.18], [3.167, 11.374, 3.442], [1.015, 9.406, 10.309], [6.879, 10.491, 2.263], [1.967, 9.032, 1.888], [9.39, 5.677, 11.289], [7.146, 6.428, 1.911], [10.752, 2.936, 0.016], [5.509, 9.907, 7.833], [4.875, 8.494, 0.892], [10.218, 5.068, 4.493], [1.96, 3.806, 9.757], [0.475, 7.336, 4.045]]}}, "structure_relaxed_by_dft": {"cubic_cell_side_angstrom": 11.386, "positions_angstrom": {"Na": [[11.304, 4.305, 7.654], [9.467, 0.578, 1.777], [9.583, 8.287, 2.254], [4.708, 6.661, 9.423]], "O": [[7.533, 6.765, 3.443], [6.663, 10.261, 3.877], [6.587, 0.698, 1.942], [6.027, 4.929, 4.816], [5.27, 2.043, 8.944], [0.77, 1.872, 6.225], [0.033, 2.485, 1.405], [8.331, 10.055, 1.855], [0.133, 8.273, 5.302], [5.952, 7.352, 1.417], [0.231, 10.869, 5.15], [3.953, 0.789, 2.348], [2.429, 3.773, 11.339], [3.416, 8.332, 1.756], [5.957, 10.588, 6.428], [5.818, 10.833, 9.066], [8.646, 4.911, 4.943], [4.113, 10.547, 4.471], [2.051, 6.296, 0.224], [5.123, 2.839, 1.43], [9.741, 1.663, 11.025], [9.12, 0.313, 8.813], [11.169, 1.612, 3.768], [10.94, 10.012, 9.882], [1.811, 2.845, 8.377], [11.213, 4.809, 5.617], [1.519, 9.538, 7.073], [3.939, 9.56, 7.751], [0.233, 0.66, 8.42], [10.457, 6.533, 3.724], [9.738, 4.178, 0.352], [8.452, 5.496, 9.912], [0.341, 3.221, 10.2], [6.664, 4.889, 1.923], [8.525, 6.524, 0.988], [2.29, 0.985, 4.349], [6.823, 3.732, 11.039], [5.56, 9.827, 1.501], [10.244, 4.018, 3.183], [3.449, 4.604, 4.887], [4.755, 3.589, 6.836], [2.153, 10.285, 9.555], [4.777, 6.238, 6.693], [1.116, 7.893, 9.713], [2.101, 10.383, 2.733], [2.677, 0.494, 7.541], [5.321, 8.381, 5.256], [7.286, 6.836, 6.062], [4.832, 0.765, 11.232], [6.232, 4.528, 8.702], [3.629, 4.184, 9.206], [1.714, 6.318, 4.171], [10.792, 6.421, 10.963], [1.212, 9.398, 0.494], [3.141, 5.121, 2.292], [7.255, 1.046, 10.448], [0.781, 8.192, 2.689], [6.099, 8.339, 7.831], [4.59, 8.373, 10.739], [1.443, 3.657, 3.423], [10.378, 9.934, 7.254], [4.626, 5.159, 0.225], [8.438, 2.957, 9.107], [1.309, 5.313, 9.319]], "Si": [[3.051, 5.078, 0.692], [0.06, 2.994, 2.947], [4.897, 3.547, 8.451], [5.746, 0.82, 9.906], [4.74, 4.833, 5.802], [2.403, 4.926, 3.72], [5.152, 1.222, 1.383], [10.5, 10.889, 8.58], [5.776, 4.149, 0.809], [2.575, 10.322, 7.996], [0.775, 0.978, 4.877], [8.652, 1.489, 9.819], [5.856, 7.459, 6.476], [5.533, 9.976, 4.968], [0.953, 6.459, 10.411], [1.398, 1.487, 7.665], [7.374, 5.839, 4.783], [7.502, 4.192, 9.651], [0.19, 9.622, 6.177], [3.161, 11.351, 3.458], [1.021, 9.405, 10.289], [6.862, 10.466, 2.25], [1.962, 9.015, 1.889], [9.381, 5.678, 11.26], [7.135, 6.43, 1.909], [10.731, 2.933, 0.008], [5.51, 9.878, 7.83], [4.855, 8.48, 0.882], [10.193, 5.046, 4.474], [1.964, 3.81, 9.726], [0.465, 7.313, 4.031]]}}, "run_times": ["melt and quench on the learned potential PET-MAD-S 1.6 (with VASP's single points, to correct its pressure), 5 runs (99 atoms): 3,536 to 7,192 s each on 4 vCPUs (AMD EPYC, Intel Xeon).", "r²SCAN+rVV10 relaxation in VASP, 6 runs (99 to 102 atoms): 527 to 3,554 s each on 16 vCPUs (AMD EPYC).", "r²SCAN response to a field in VASP, 4 runs (99 atoms): 1,320 to 2,521 s each on 16 vCPUs (AMD EPYC).", "r²SCAN response to a field in VASP (again, by damped steps, as the Born charges had missed their sum rule), 3 runs (99 atoms): 953 to 2,327 s each on 16 vCPUs (AMD EPYC, Intel Xeon).", "r²SCAN+rVV10 force constants in VASP, 4 runs (99 atoms): 998 to 1,374 s each on 16 vCPUs (AMD EPYC, Intel Xeon).", "r²SCAN+rVV10 elastic constants in VASP, 6 runs (99 to 102 atoms): 1,428 to 3,071 s each on 16 vCPUs (AMD EPYC, Intel Xeon).", "HSE06 levels in VASP, 4 runs (99 atoms): 138 to 206 s each on 16 vCPUs (AMD EPYC, Intel Xeon).", "r²SCAN optical spectrum in VASP, 4 runs (99 atoms): 458 to 613 s each on 16 vCPUs (AMD EPYC, Intel Xeon).", "melt and quench on the learned potential PET-MAD-S 1.6 (102 atoms): 4,654 s on 4 vCPUs (AMD EPYC)."]}